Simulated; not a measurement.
{"formula": "Pd13Pt3", "space_group": "Amm2", "property": "magnetocrystalline anisotropy and orbital moments", "method": {"name": "r²SCAN with spin–orbit coupling, in the projected form, by second variation, summed by tetrahedra, without the spins' canting", "program": "dft", "known_error": "On 20 ferromagnetic metals in our tests, given their measured structures and orders, it had the measured easy direction for 16 and the anisotropy constant within a factor of two for 10, but another order can reverse its sign. r²SCAN has no unique form for spins that can tilt. On 60 random magnets with small cells, in the DFT code but with smearing, older PAW data and coarser k-meshes, the spin–orbit part in its multicollinear form, which we trust less, differed from the projected form's by a median of 21%, and had the other sign for 6."}, "notes": ["With so heavy an element, second variation can be a third off a self-consistent result.", "The anisotropy is for 0 K, and includes the dipolar energy. We haven't tested the orbital moments against measurements.", "An element's sites are numbered as they come in the structure.", "The remaining notes are on the crystal's structure and ground state.", "The magnetic orders were compared without spin–orbit coupling, which is strong on Pt, and can change which is lowest."], "caution": "Some of these results are doubtful; see the notes after them.", "structure": {"cell": {"a": 7.83, "b": 7.84, "c": 7.83}, "sites": [["Pd", "2a", 0, 0, 0.0005], ["Pd", "2a", 0, 0, 0.4989], ["Pd", "2b", 0.5, 0, 0.0003], ["Pd", "4c", 0.25, 0, 0.7488], ["Pd", "4d", 0, 0.2494, 0.2496], ["Pd", "4e", 0.5, 0.2496, 0.7491], ["Pd", "8f", 0.2502, 0.2498, 0.9996], ["Pt", "2b", 0.5, 0, 0.4978], ["Pt", "4c", 0.2503, 0, 0.2502]], "relaxed_in": "r²SCAN", "starting_structure": "a calculated one from the Alexandria database"}, "values": {"anisotropy_constant_MJ_per_m3": 0.22, "anisotropy_energy_meV_per_magnetic_atom": 0.021, "easy_axis": "b", "hard_axis": "a", "direction_is_clear_of_the_k_point_error": false, "spin_magnetisation_T": 0.33, "orbital_moments_μB": {"spins along b": {"Pd1": 0.018, "Pd2": 0.023, "Pd3": 0.018, "Pd4": 0.037, "Pd5": 0.042, "Pd6": 0.027, "Pd7": 0.034, "Pt1": 0.173, "Pt2": 0.21}, "spins along c": {"Pd1": 0.044, "Pd2": 0.046, "Pd3": 0.042, "Pd4": 0.05, "Pd5": 0.018, "Pd6": 0.006, "Pd7": 0.024, "Pt1": 0.205, "Pt2": 0.23}}}, "ground_state": {"method": "r²SCAN", "program": "dft", "energy_above_hull_meV_per_atom": 4, "magnetic_order": "ferromagnetic"}, "notes_on_the_results": {"notes": ["Spin–orbit coupling is added to the collinear state by second variation. In r²SCAN the spin moments within atomic spheres are Pd1 0.40, Pd2 0.44, Pd3 0.44, Pd4 0.41, Pd5 0.45, Pd6 0.43, Pd7 0.44, Pt1 0.53, Pt2 0.55 μB. The magnetic atoms are taken to be those of Pd1, Pd2, Pd3, Pd4, Pd5, Pd6, Pd7, Pt1 and Pt2.", "The easiest direction comes out as b. Spins along c cost 0.0208 meV per magnetic atom more, and along a, the hardest, 0.3004. The barrier between the first two is K = 0.222 MJ/m³, to within about 0.303 from the k-points and how they are summed. K is too near its error, so which direction is easier isn't settled.", "In meV per magnetic atom, the energy along c less that along b is made of +0.078 from spin–orbit coupling in second variation with smearing, −0.057 from removing the smearing and +0.000 from the dipolar fields between the atoms (without a sample's shape). Half the change in each element's spin–orbit energy is Pd −0.002, Pt +0.073. That splits what two elements cause together equally between them, and would add up to the first part if second order were exact. The shares leave out what removing the smearing adds, so they are at best a rough guide to which element causes the anisotropy.", "Orbital moments are means over a site's atoms, projected on orthogonalised (Löwdin) atomic orbitals, in second variation, and positive where parallel to the atom's spin.", "The anisotropy field 2|K|/M would be 1.66 T and the hardness 1.58, but no field, magnetic hardness or energy product is given as a value, since K's sign isn't settled.", "The dipolar part is summed over the spin density of the run without spin–orbit coupling. It leaves out each atom's field on itself, taking an atom to be all the points that lie nearest to it.", "In its projected form, r²SCAN sees the spin density only along the direction that is being tested, so a tilt of the spins away from that direction has no exchange field. Symmetry lets the spins cant when they lie along some of these directions. The projected form leaves out the energy of that canting, which can exceed the whole anisotropy, and reverse its sign.", "The finest k-mesh has 6,615 points. The directions' energies are summed on it by tetrahedra, which have no smearing but converge more slowly with the k-mesh. The density, the spin and orbital moments and the elements' shares have a Gaussian smearing of 0.1 eV. The PAW data and the cutoff, of 627 eV, are the defaults of the DFT code.", "The remaining notes are on the crystal's structure and ground state.", "DFT often gives a metal weak moments that the real one lacks, so this one's may not be real."]}, "run_times": {"this_property": ["r²SCAN single point (16 atoms, 245 k-points, spin-polarised): 2.6 min on 8 vCPUs (Intel Xeon).", "NumPy and SciPy, dipolar sum over the spin density: 7 s on 8 vCPUs (Intel Xeon).", "r²SCAN single point with force-theorem magnetic anisotropy, continued from the converged state, 2 runs (16 atoms, 245 k-points, spin-polarised): 17 min (1,960-point k-mesh for the non-self-consistent bands) and 29 min (6,615-point k-mesh for the non-self-consistent bands) on 8 vCPUs (Intel Xeon).", "Together these used 6.4 vCPU-hours."]}}